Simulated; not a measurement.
{"material": "amorphous SiO₂/largely crystalline HfO₂ with an oxide layer of 50% B and 50% Ce", "family": "dipole layers between amorphous silica and largely crystalline hafnia", "design": {"dopant": "B", "codopant": "Ce", "share": 50}, "added_cations_1e14_per_cm2": {"B": 3.63, "Ce": 3.63}, "method": "Learned potentials made this structure. NEP89 quenched the two films, and PET-MAD relaxed them, and then, with every mass set to 25 u, melted the middle of the stack at 5000 K, held it at 3200 K for 4.5 ps, cooled it to 1400 K in 9 ps and then to 100 K, and relaxed it. r²SCAN at 500 eV (PAW, Γ point, dipole correction) then relaxed it for up to 12 steps, towards 0.12 eV/Å. Atoms tagged 0 stayed where the potentials put them, and those tagged 2 moved as one body. The undoped stacks' and crystalline oxides' values were calculated beforehand in the DFT code, with the same PAW files. A threshold shift is the vacuum step of a blank, which is the same stack with a layer of HfO₂, less this stack's.", "check_against_measurements": "This method missed its check: for six elements, differences between mean shifts were 0.32 V off, where 0.25 was allowed and predicting no change gives 0.44. That supports a large change's direction, and not its size. The other quantities are unchecked. No measured shift was compared for B. No measured shift was compared for Ce.", "limits": "There is no silicon channel, gate metal or fixed charge, and the layer was put at the interface by hand. The potentials have no explicit long-range electrostatics. PET-MAD's energies favour large dipoles more than r²SCAN's do, so it probably exaggerates differences between layers. The slab's free faces can set its gap. The melt's height is fixed by an assumed volume for each oxide, which the added thickness mostly repeats.", "note": "This is one small glass. Its step scatters from glass to glass by 0.6 to 1.2 V, depending on the layer, so only the mean of many is a prediction. A state's shares are as the DFT code divides it among the atoms, and another division would give other shares.", "zero_of_the_shifts": "The blank only adds HfO₂ to HfO₂, which should shift nothing, yet its vacuum step lies 0.26 ± 0.05 V from that of the stack with no layer, for an unknown cause. So the zero of these shifts is unsure by about that much, and those from the blank were mostly more negative than the measured ones.", "threshold_shift_of_all_cells_V": {"mean": -0.518, "standard_error": 0.064, "cells": 124, "mean_from_the_stack_with_no_layer": -0.257}, "r2SCAN": {"vacuum_step_hafnia_less_silica_eV": -1.122, "slab_gap_eV": 1.243, "highest_filled_state_shares": {"O": 0.93, "Si": 0.0, "Hf": 0.06, "B": 0.0, "Ce": 0.01}, "lowest_empty_state_shares": {"O": 0.03, "Si": 0.0, "Hf": 0.0, "B": 0.0, "Ce": 0.97}, "threshold_shift_V": -0.301, "largest_force_left_eV_per_angstrom": 0.093, "dopants": {"B": {"effective_coordination_number": 2.99, "oxygen_bond_angstrom": 1.371, "share_of_its_oxygens_on_Si": 0.27, "share_of_its_oxygens_on_Hf": 0.55}, "Ce": {"effective_coordination_number": 5.17, "oxygen_bond_angstrom": 2.24, "share_of_its_oxygens_on_Si": 0.11, "share_of_its_oxygens_on_Hf": 0.78}}, "Si_O_Si_bridges": 44, "oxygens_on_one_Si": 8, "O_O_bonds": 0}, "structure_from_the_learned_potentials": {"cell_angstrom": [10.5, 10.5, 29.0], "elements": "O O Si O O O O O O Si Si O Si Si Si O O O Si O O O Si O O O Si Si O O Si O O O Si O Si O O Si O O O O O Si O Si O Si Si O O Si Si Si O O O O O Si O O O O Si Si O O O O Hf Hf O Hf O O Hf O Hf O O Hf Hf O Hf O Hf O O O O O O Hf O O O O O Hf O Hf O O Hf Hf O O Hf O O O O O O O O O Hf O O O O Hf O O Hf Hf Hf O O Hf O Hf Hf O O O O O Hf O B O O O O O O Ce O O O Ce O O Ce B O O B O Ce B", "tags": "1000010001111101010001000001111010010001110111011001110010010001001010101112121211112221212222111111221111212121222121221211221211112222222211221111111111111111111111", "positions_angstrom": [[5.52, 4.375, 10.065], [2.27, 1.735, 8.296], [4.449, 5.534, 6.098], [8.019, 7.15, 5.105], [8.524, 3.012, 6.33], [0.446, 5.436, 10.35], [5.318, 6.712, 5.357], [0.569, 9.319, 8.545], [6.514, 10.289, 7.596], [2.73, 0.71, 9.517], [9.254, 5.986, 14.854], [5.591, 8.46, 9.462], [0.854, 1.816, 11.379], [8.939, 1.895, 13.062], [6.81, 8.898, 8.413], [5.674, 0.107, 12.449], [5.598, 1.404, 5.733], [8.31, 9.056, 9.053], [6.651, 0.181, 5.998], [6.735, 7.722, 7.303], [9.37, 0.597, 7.749], [5.12, 5.698, 18.179], [8.494, 4.187, 7.442], [1.124, 5.967, 8.221], [9.398, 8.479, 6.796], [2.342, 7.92, 7.074], [1.857, 1.486, 6.708], [9.915, 4.226, 9.967], [3.923, 0.947, 10.595], [1.864, 5.088, 12.442], [8.327, 4.912, 12.3], [7.057, 4.287, 8.143], [4.271, 4.173, 12.204], [2.818, 5.676, 6.004], [5.484, 4.293, 8.488], [2.178, 2.588, 11.892], [4.62, 2.615, 6.23], [8.17, 0.663, 5.561], [8.886, 5.684, 7.026], [4.359, 7.831, 10.403], [9.41, 7.394, 15.636], [5.035, 6.637, 11.26], [1.88, 10.378, 6.476], [2.926, 7.121, 9.831], [10.401, 2.848, 10.644], [1.879, 5.858, 9.655], [4.791, 5.529, 7.693], [2.779, 4.052, 11.595], [3.132, 0.327, 13.194], [1.972, 9.331, 7.709], [1.638, 6.504, 6.754], [8.596, 4.829, 10.699], [10.492, 1.372, 12.709], [5.414, 5.095, 11.501], [9.27, 1.555, 6.426], [6.573, 7.714, 5.683], [9.117, 6.023, 13.206], [0.367, 1.914, 6.149], [4.869, 4.063, 5.498], [3.872, 8.983, 11.416], [4.868, 2.918, 7.832], [9.285, 6.987, 6.144], [3.149, 9.836, 8.701], [6.727, 5.05, 12.424], [9.59, 3.572, 8.47], [6.321, 9.27, 5.211], [4.141, 10.494, 11.964], [9.541, 9.507, 8.052], [1.37, 0.608, 10.456], [3.066, 2.214, 5.911], [2.754, 4.512, 10.029], [0.346, 6.641, 5.753], [4.794, 4.441, 19.801], [8.174, 4.473, 19.787], [10.074, 0.332, 20.161], [3.134, 0.711, 22.357], [6.576, 8.521, 19.758], [8.384, 9.802, 21.879], [4.959, 9.787, 19.651], [6.633, 7.397, 23.892], [10.152, 1.391, 18.361], [0.968, 2.641, 19.226], [3.065, 0.426, 20.237], [6.808, 1.745, 18.237], [10.134, 5.958, 22.369], [3.13, 4.584, 23.842], [8.388, 3.294, 23.465], [7.888, 5.132, 15.274], [4.886, 8.545, 23.463], [10.292, 4.884, 15.485], [1.386, 7.074, 22.076], [4.883, 1.829, 22.072], [4.885, 7.076, 22.074], [3.132, 9.834, 23.825], [6.316, 3.224, 19.514], [8.332, 9.37, 19.851], [4.796, 8.782, 17.742], [8.836, 3.484, 12.861], [8.269, 5.587, 18.062], [10.094, 5.338, 20.167], [10.133, 7.396, 23.891], [3.134, 5.957, 22.369], [9.132, 9.392, 17.917], [1.556, 4.413, 19.796], [5.101, 5.956, 15.395], [6.87, 0.513, 20.02], [6.633, 5.961, 22.366], [2.931, 1.836, 18.642], [10.138, 2.144, 23.885], [1.392, 8.127, 18.114], [8.384, 8.548, 23.464], [6.582, 5.589, 20.357], [8.389, 4.553, 21.886], [1.388, 1.828, 22.067], [1.38, 9.8, 21.878], [8.751, 1.779, 14.653], [6.636, 9.84, 23.835], [3.28, 8.509, 19.831], [4.89, 9.801, 21.879], [10.139, 4.586, 23.843], [1.4, 9.476, 19.738], [3.134, 2.141, 23.892], [4.825, 1.069, 18.431], [1.453, 0.326, 18.23], [4.88, 4.55, 21.886], [4.884, 3.293, 23.467], [3.077, 3.909, 18.072], [6.635, 4.587, 23.837], [1.724, 4.103, 16.498], [8.754, 3.257, 15.998], [6.542, 5.739, 16.745], [3.113, 5.788, 20.189], [8.383, 7.077, 22.074], [10.136, 0.709, 22.359], [6.634, 2.147, 23.888], [1.384, 8.544, 23.463], [6.634, 0.711, 22.36], [3.137, 7.394, 23.895], [10.134, 9.838, 23.834], [8.386, 1.828, 22.072], [10.067, 8.195, 19.983], [2.872, 5.986, 16.268], [1.387, 3.293, 23.465], [1.384, 4.549, 21.884], [3.785, 6.044, 15.23], [3.194, 6.152, 13.997], [7.393, 9.886, 13.968], [2.217, 4.013, 14.539], [8.516, 1.306, 17.071], [8.706, 2.649, 19.125], [1.092, 5.441, 18.043], [1.751, 1.098, 14.725], [7.818, 1.04, 12.298], [6.628, 10.13, 17.055], [0.276, 10.412, 15.319], [10.029, 7.015, 18.09], [3.287, 3.116, 20.285], [2.563, 2.074, 16.439], [8.573, 9.759, 15.79], [6.946, 0.136, 12.929], [0.084, 2.786, 16.763], [6.928, 3.397, 16.902], [2.384, 5.099, 13.711], [6.76, 7.79, 16.716], [3.304, 7.033, 18.21], [6.053, 8.881, 17.158]]}, "structure_after_r2SCAN": {"cell_angstrom": [10.5, 10.5, 29.0], "elements": "O O Si O O O O O O Si Si O Si Si Si O O O Si O O O Si O O O Si Si O O Si O O O Si O Si O O Si O O O O O Si O Si O Si Si O O Si Si Si O O O O O Si O O O O Si Si O O O O Hf Hf O Hf O O Hf O Hf O O Hf Hf O Hf O Hf O O O O O O Hf O O O O O Hf O Hf O O Hf Hf O O Hf O O O O O O O O O Hf O O O O Hf O O Hf Hf Hf O O Hf O Hf Hf O O O O O Hf O B O O O O O O Ce O O O Ce O O Ce B O O B O Ce B", "tags": "1000010001111101010001000001111010010001110111011001110010010001001010101112121211112221212222111111221111212121222121221211221211112222222211221111111111111111111111", "positions_angstrom": [[5.495, 4.354, 10.066], [2.27, 1.735, 8.296], [4.449, 5.534, 6.098], [8.019, 7.15, 5.105], [8.524, 3.012, 6.33], [0.426, 5.46, 10.355], [5.318, 6.712, 5.357], [0.569, 9.319, 8.545], [6.514, 10.289, 7.596], [2.73, 0.705, 9.524], [9.2, 5.919, 14.922], [5.59, 8.454, 9.46], [0.863, 1.805, 11.391], [8.967, 1.865, 13.143], [6.81, 8.898, 8.413], [5.683, 0.087, 12.459], [5.598, 1.404, 5.733], [8.311, 9.053, 9.049], [6.651, 0.181, 5.998], [6.735, 7.722, 7.303], [9.37, 0.597, 7.749], [5.068, 5.612, 18.284], [8.494, 4.187, 7.442], [1.124, 5.967, 8.221], [9.398, 8.479, 6.796], [2.342, 7.92, 7.074], [1.857, 1.486, 6.708], [9.915, 4.223, 9.977], [3.926, 0.921, 10.606], [1.793, 4.978, 12.522], [8.308, 4.862, 12.324], [7.057, 4.287, 8.143], [4.244, 4.178, 12.218], [2.818, 5.676, 6.004], [5.484, 4.293, 8.488], [2.21, 2.544, 11.883], [4.62, 2.615, 6.23], [8.17, 0.663, 5.561], [8.886, 5.684, 7.026], [4.365, 7.817, 10.405], [9.35, 7.337, 15.688], [5.042, 6.62, 11.258], [1.88, 10.378, 6.476], [2.914, 7.118, 9.85], [10.431, 2.854, 10.651], [1.863, 5.863, 9.665], [4.791, 5.529, 7.693], [2.751, 4.036, 11.62], [3.139, 0.298, 13.206], [1.972, 9.331, 7.709], [1.638, 6.504, 6.754], [8.596, 4.809, 10.725], [10.507, 1.358, 12.727], [5.397, 5.072, 11.504], [9.27, 1.555, 6.426], [6.573, 7.714, 5.683], [9.072, 5.958, 13.274], [0.367, 1.914, 6.149], [4.869, 4.063, 5.498], [3.883, 8.962, 11.427], [4.868, 2.918, 7.832], [9.285, 6.987, 6.144], [3.149, 9.836, 8.701], [6.707, 5.0, 12.428], [9.59, 3.572, 8.47], [6.321, 9.27, 5.211], [4.149, 10.472, 11.975], [9.541, 9.507, 8.052], [1.366, 0.596, 10.456], [3.066, 2.214, 5.911], [2.72, 4.515, 10.06], [0.346, 6.641, 5.753], [4.754, 4.365, 19.929], [8.12, 4.387, 19.911], [10.005, 0.24, 20.265], [3.08, 0.611, 22.482], [6.52, 8.437, 19.91], [8.33, 9.702, 22.004], [4.911, 9.695, 19.77], [6.578, 7.297, 24.017], [10.106, 1.343, 18.503], [0.926, 2.55, 19.392], [3.007, 0.338, 20.355], [6.749, 1.651, 18.335], [10.079, 5.858, 22.494], [3.076, 4.484, 23.967], [8.333, 3.194, 23.59], [7.846, 5.062, 15.363], [4.831, 8.445, 23.588], [10.247, 4.83, 15.565], [1.331, 6.974, 22.201], [4.828, 1.729, 22.197], [4.83, 6.976, 22.199], [3.078, 9.735, 23.95], [6.255, 3.144, 19.59], [8.275, 9.282, 19.982], [4.77, 8.668, 17.87], [8.817, 3.431, 12.861], [8.227, 5.476, 18.159], [10.035, 5.254, 20.28], [10.078, 7.296, 24.016], [3.08, 5.858, 22.494], [9.036, 9.203, 18.019], [1.502, 4.334, 19.926], [5.044, 5.875, 15.507], [6.825, 0.427, 20.106], [6.579, 5.861, 22.491], [2.873, 1.747, 18.769], [10.084, 2.044, 24.01], [1.339, 8.049, 18.249], [8.33, 8.448, 23.588], [6.533, 5.497, 20.47], [8.335, 4.453, 22.011], [1.334, 1.728, 22.192], [1.325, 9.7, 22.003], [8.841, 1.788, 14.741], [6.582, 9.74, 23.96], [3.233, 8.428, 19.936], [4.835, 9.701, 22.004], [10.084, 4.486, 23.968], [1.348, 9.395, 19.862], [3.08, 2.041, 24.017], [4.763, 0.973, 18.536], [1.387, 0.246, 18.356], [4.825, 4.45, 22.011], [4.829, 3.194, 23.592], [3.008, 3.817, 18.181], [6.58, 4.487, 23.962], [1.678, 4.025, 16.613], [8.729, 3.216, 16.137], [6.485, 5.632, 16.857], [3.064, 5.709, 20.29], [8.328, 6.977, 22.199], [10.082, 0.609, 22.484], [6.58, 2.047, 24.013], [1.33, 8.444, 23.588], [6.58, 0.611, 22.485], [3.082, 7.294, 24.02], [10.079, 9.738, 23.959], [8.331, 1.728, 22.197], [10.007, 8.102, 20.104], [2.811, 5.881, 16.356], [1.332, 3.193, 23.59], [1.33, 4.449, 22.008], [3.727, 5.936, 15.321], [3.142, 6.011, 14.081], [7.312, 9.88, 14.095], [2.142, 3.888, 14.627], [8.485, 1.207, 17.171], [8.633, 2.561, 19.242], [1.047, 5.37, 18.164], [1.745, 1.015, 14.778], [7.848, 0.978, 12.411], [6.577, 10.032, 17.151], [0.266, 10.36, 15.398], [9.98, 6.931, 18.209], [3.247, 3.031, 20.396], [2.467, 1.983, 16.53], [8.521, 9.661, 15.906], [6.927, 0.111, 13.016], [0.016, 2.792, 16.969], [6.875, 3.321, 17.0], [2.315, 4.968, 13.795], [6.726, 7.688, 16.826], [3.245, 6.943, 18.318], [6.018, 8.779, 17.269]]}, "run_times": ["melt and quench of 2 cells with the learned potential PET-MAD, 64 runs (166 atoms): 3,548 to 6,232 s each on 4 vCPUs (AMD EPYC, Intel Xeon).", "r²SCAN relaxation, 127 runs (166 atoms): 503 to 9,206 s each on 16 vCPUs (AMD EPYC, Intel Xeon).", "HSE06 single point, 4 runs (166 atoms): 653 to 1,732 s each on 16 vCPUs (AMD EPYC, Intel Xeon)."]}